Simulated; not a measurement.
{"formula": "C6H12O4·H2O", "space_group": "C2", "property": "Bader charges", "method": {"name": "r²SCAN+rVV10, with Bader's analysis of the density", "program": "our DFT code", "known_error": "In our tests on over 100 crystals, our DFT code's and VASP's mean charges of an element differed by 0.01 e in the median, and by about 0.3 e at most, in perchlorates, where our DFT code's match a calculation with all the electrons."}, "notes": ["Sites are numbered by element in the order of the structure's list, and are given only where an element's atoms differ by 0.05 e or more.", "A Bader charge is not an oxidation state: in a salt it's usually smaller, and in an alloy it also counts how the atoms share the space.", "Our own script averages the atoms' charges, and gives any maximum of the density on a bond between two like atoms of a non-metal or metalloid to those atoms.", "The remaining notes are on the crystal's structure and ground state.", "In a crystal of molecules, the gap in r²SCAN+rVV10 was typically 35 to 45% narrower than by G₀W₀ in our tests."], "caution": "The crystal's structure or ground state is in some doubt; see the notes after the results.", "values": {"mean_charges_e": {"C": 0.34, "H": 0.29, "O": -1.22}, "charges_of_unlike_sites_e": {"C1": 0.52, "C2": 0.51, "C3": -0.01, "H1": 0.65, "H2": 0.63, "H3": 0.01, "H4": 0.02, "H5": 0.05, "H6": 0.64, "H7": 0.02, "O1": -1.3, "O2": -1.2, "O3": -1.2}, "mean_basin_volumes_Å3": {"C": 6.8, "H": 4.5, "O": 15.9}}, "structure": {"cell": {"a": 10.473, "b": 7.233, "c": 5.047, "beta": 103.13}, "sites": [["C", "4c", 0.0741, 0, 0.524], ["C", "4c", 0.0752, 0.6498, 0.5314], ["C", "4c", 0.1305, 0.8257, 0.6772], ["H", "4c", 0.0443, 0.2661, 0.8891], ["H", "4c", 0.0813, 0.5245, 0.1862], ["H", "4c", 0.1001, 0.0055, 0.3246], ["H", "4c", 0.1112, 0.5292, 0.6589], ["H", "4c", 0.1079, 0.8271, 0.8784], ["H", "4c", 0.22, 0.1596, 0.7018], ["H", "4c", 0.2373, 0.8252, 0.7072], ["O", "2a", 0, 0.3455, 0], ["O", "4c", 0.1181, 0.638, 0.2825], ["O", "4c", 0.1236, 0.1614, 0.6754]], "relaxed_in": "r²SCAN+rVV10", "starting_structure": "a measured one from the Crystallography Open Database"}, "ground_state": {"method": "r²SCAN+rVV10", "program": "our DFT code", "energy_above_hull_meV_per_atom": 123, "magnetic_order": "none"}, "notes_on_the_results": {"notes": ["The remaining notes are on the crystal's structure and ground state.", "Its volume ends 6% smaller than in the measured structure from which it began. The calculation leaves out thermal and zero-point expansion.", "Learned potentials relaxed some other structures of this formula and put them higher, and DFT didn't calculate them, so one may still be lower."]}, "run_times": {"this_property": ["Our DFT code, r²SCAN+rVV10 single point with Bader charges (25 atoms, 216 k-points): 10 s on 16 vCPUs (AMD EPYC)."]}}